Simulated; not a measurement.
{"formula": "VSbF5", "space_group": "C2/c", "property": "relaxed structure and formation energy", "method": {"name": "r²SCAN+U (U = 1 eV on V)", "program": "dft", "known_error": "On oxides and halides with a U in our tests, it missed measured formation enthalpies by 0.03 eV per atom and volumes by 1% on average. Its competing phases and elements may have used any of our builds. Put on one zero, their energies agreed within 0.13 meV per atom in nine of ten, but about one magnetic run in fifty ended in another state."}, "notes": ["A learned potential took the relaxation's first steps, and DFT finished it. No distortion of lower symmetry was looked for, except any that an order of spins or orbitals brings, so the crystal may be unstable against one.", "The values with spin–orbit coupling rest on a further run, with no atom moved and the spins started along c. All the others leave it out.", "The hull is built from a list of measured and predicted phases of these elements, in the same method. Most of those were relaxed by a learned potential and then loosely by DFT, which in a few left the potential's cell as it was.", "The energies of the metals with a U, and of O₂, F₂ and Cl₂, each have a shift that is fitted to measured formation enthalpies.", "In our tests on fluorides of Cr and Co, the method favoured the metal's higher valence by about 0.2 eV per metal atom, which bears on the energy above the hull.", "A label such as F1 counts that element's sites, in the structure's order.", "The formation energy is relative to V's fitted energy, rhombohedral Sb and F₂'s fitted energy.", "Our list of phases has no other structure of this formula, so none was compared.", "In our tests on five chlorides and bromides, the gap in r²SCAN with a U was up to 1.5 eV too narrow. We have tested no fluoride, whose gap may be several eV too narrow.", "r²SCAN+U can choose the wrong magnetic order, or give one to a crystal that really has none."], "structure": {"cell": {"a": 8.434, "b": 6.785, "c": 7.943, "beta": 110.19}, "sites": [["V", "4a", 0, 0, 0], ["Sb", "4e", 0, 0.4957, 0.25], ["F", "4e", 0, 0.0688, 0.25], ["F", "8f", 0.0486, 0.3025, 0.5902], ["F", "8f", 0.2438, 0.4342, 0.9092]], "relaxed_in": "r²SCAN+U (U = 1 eV on V)", "before_relaxation": {"source": "a calculated one from the Alexandria database", "space_group": "C2/c", "cell": {"a": 9.017, "b": 6.895, "c": 7.975, "beta": 113.21}, "sites": [["V", "4a", 0, 0, 0], ["Sb", "4e", 0, 0.4838, 0.25], ["F", "4e", 0, 0.0901, 0.25], ["F", "8f", 0.0225, 0.3077, 0.5767], ["F", "8f", 0.2472, 0.4617, 0.8927]]}}, "values": {"formation_energy_eV_per_atom": -2.64, "energy_above_hull_meV_per_atom": 135, "band_gap_eV": 1.24, "gap_is_direct": false, "least_direct_gap_eV": 1.25, "density_g_per_cm3": 4.17, "volume_Å3_per_atom": 15.24, "magnetic_order": "antiferromagnetic", "kind_of_order_is_decided_in_this_method": true, "net_moment_μB_per_formula_unit": 0.0, "formation_energy_with_spin_orbit_eV_per_atom": -2.633, "band_gap_with_spin_orbit_eV": 1.2, "dimensions_of_bonding": 3, "is_polar": false, "nearest_neighbours_Å": {"Sb–F": 2.0, "V–F": 2.04}, "neighbours": {"V": "6 F (2 at 2.04, 2 at 2.08 and 2 at 2.17 Å) [VF₆ octahedron]", "Sb": "4 F (2 at 2.00 and 2 at 2.06 Å) [SbF₄, all to one side, with angles of 80, 82, 94 and 153°]", "F1": "2 V at 2.04 Å (154° apart)", "F2": "1 Sb at 2.00 Å and 1 V at 2.17 Å (Sb–F–V 143°)", "F3": "1 Sb at 2.06 Å and 1 V at 2.08 Å (Sb–F–V 149°)"}, "shortest_distances_of_other_pairs_Å": {"V–Sb": 3.91, "V–V": 3.97, "Sb–Sb": 3.97}, "lowest_mixture_of_other_formulas": [{"formula": "VF3", "space_group": "R-3c", "share_of_atoms": 0.571, "formation_energy_eV_per_atom": -3.192}, {"formula": "SbF3", "space_group": "Ama2", "share_of_atoms": 0.381, "formation_energy_eV_per_atom": -2.497, "structure_is_from": "the Materials Project"}, {"formula": "Sb", "share_of_atoms": 0.048}], "energy_above_that_mixture_meV_per_atom": 135}, "notes_on_the_results": {"notes": ["Through its 6 F, V shares corners with 2 V (V–F–V 154°) and 4 Sb. Through its 4 F, Sb shares corners with 4 V.", "Occupations of the d shells' natural orbitals, out of 1 for each spin, with U = 1 eV on V: V, majority 0.99 × 3, 0.12, 0.09 and minority 0.10, 0.08, 0.04, 0.03 × 2.", "The band gap is indirect, from the zone-boundary point k = (0.5, 0.5, −0.5) to the zone-boundary point k = (1, 0, 0). The least direct gap lies at the zone-boundary point k = (1, 0, 0). Here k is in the reciprocal axes of the conventional cell."]}, "run_times": {"relaxation_and_ground_state": ["The learned potential PET-OMat, first guess at the structure, which DFT may not use (14 atoms): 11 s on 4 vCPUs (AMD EPYC).", "r²SCAN+U single point, 2 runs (14 atoms): 17 s (48 k-points, spin-polarised) and 17 s (96 k-points, light settings) on 4 vCPUs (AMD EPYC).", "r²SCAN+U single point, 13 runs (spin-polarised): from 6 s (14 atoms, 128 k-points, light settings) to 19 s (28 atoms, 64 k-points, light settings) on 16 vCPUs (AMD EPYC), summing to 2.8 min.", "r²SCAN+U relaxation, 2 runs (14 atoms, spin-polarised): 11 s (96 k-points, 2 steps) and 15 s (48 k-points, 8 steps) on 16 vCPUs (AMD EPYC).", "r²SCAN+U single point with band energies, 3 runs (14 atoms, spin-polarised): from 9 s (32 k-points, bands at 16 k-points) to 30 s (180 k-points, bands at 152 k-points) on 16 vCPUs (AMD EPYC), summing to 60 s.", "r²SCAN+U+SOC single point with band energies (14 atoms, 32 k-points, bands at 16 k-points): 17 s on 16 vCPUs (AMD EPYC).", "Together these used 75 vCPU-minutes."]}}